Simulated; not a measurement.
{"series": "Ions by the loss of OH from SiH₄₋ₙ(OH)ₙ, in the gas", "what_changes": "the number of H ligands that OH replaces, n", "about": "These values are gathered from the members' own records, and the series may have further members that aren't given here. A pair of members is compared in the methods that have both. The methods disagree on it if two put it in opposite orders, each by more than any stated margin, and it's otherwise too close to tell if one is within that margin. Signs are counted likewise. A percentage is null where the mean size is within the margin. Agreement between methods doesn't show that they're right.", "quantities": [{"quantity": "the threshold at 0 K of dissociative attachment, with the electron on what is lost, in eV", "methods_and_checks": ["A threshold is the least energy that an electron has to bring for the parts at rest, with no barrier or resonance calculated, and a negative one means that the step gives out energy. Single points in PySCF, in a triple-zeta basis with diffuse functions (quadruple zeta for CCSD(T)), on ωB97X-D3(BJ) structures, with a shared spin–orbit shift and, unless the value is vertical, zero-point energy. A member may never have been made. Each ion has the lowest form that any start reached. Other isomers weren't searched for, and may lie lower. Thresholds of attachment aren't checked against measurements."], "members": [{"member": "e⁻ + SiH3(OH) → SiH3 + OH⁻", "ωB97M-V": 3.55, "PBE0-D3(BJ)": 3.43, "r²SCAN-D4": 3.37, "B2GP-PLYP-D3(BJ)": 3.46, "CCSD(T)": 3.46}, {"member": "e⁻ + SiH2(OH)2 → SiH2(OH) + OH⁻", "ωB97M-V": 3.92, "PBE0-D3(BJ)": 3.78, "r²SCAN-D4": 3.74, "B2GP-PLYP-D3(BJ)": 3.82, "CCSD(T)": 3.85}, {"member": "e⁻ + SiH(OH)3 → SiH(OH)2 + OH⁻", "ωB97M-V": 4.11, "PBE0-D3(BJ)": 3.96, "r²SCAN-D4": 3.92, "B2GP-PLYP-D3(BJ)": 4.0, "CCSD(T)": 4.06}, {"member": "e⁻ + Si(OH)4 → Si(OH)3 + OH⁻", "ωB97M-V": 4.2, "PBE0-D3(BJ)": 4.04, "r²SCAN-D4": 3.99, "B2GP-PLYP-D3(BJ)": 4.08, "CCSD(T)": 4.14}], "agreement": {"margin": 0.05, "all methods": {"on_each_member's_sign": {"agree": 4, "disagree": 0}, "on_each_pair's_order": {"agree": 6, "disagree": 0}}, "PBE0-D3(BJ) against ωB97M-V": {"on_each_member's_sign": {"agree": 4, "disagree": 0}, "on_each_pair's_order": {"agree": 6, "disagree": 0}, "mean_difference": -0.143, "mean_absolute_difference_as_percent_of_the_mean_size": 3.6, "mean_absolute_difference_in_changes_between_members_as_percent_of_their_mean_size": 6.1}, "r²SCAN-D4 against ωB97M-V": {"on_each_member's_sign": {"agree": 4, "disagree": 0}, "on_each_pair's_order": {"agree": 6, "disagree": 0}, "mean_difference": -0.19, "mean_absolute_difference_as_percent_of_the_mean_size": 4.8, "mean_absolute_difference_in_changes_between_members_as_percent_of_their_mean_size": 4.7}, "B2GP-PLYP-D3(BJ) against ωB97M-V": {"on_each_member's_sign": {"agree": 4, "disagree": 0}, "on_each_pair's_order": {"agree": 6, "disagree": 0}, "mean_difference": -0.105, "mean_absolute_difference_as_percent_of_the_mean_size": 2.7, "mean_absolute_difference_in_changes_between_members_as_percent_of_their_mean_size": 4.7}, "CCSD(T) against ωB97M-V": {"on_each_member's_sign": {"agree": 4, "disagree": 0}, "on_each_pair's_order": {"agree": 6, "disagree": 0}, "mean_difference": -0.0675, "mean_absolute_difference_as_percent_of_the_mean_size": 1.7, "mean_absolute_difference_in_changes_between_members_as_percent_of_their_mean_size": 6.1}}}, {"quantity": "the threshold at 0 K of dissociative ionisation, in eV", "methods_and_checks": ["A threshold is the least energy that an electron has to bring for the parts at rest, with no barrier or resonance calculated, and a negative one means that the step gives out energy. Single points in PySCF, in a triple-zeta basis with diffuse functions (quadruple zeta for CCSD(T)), on ωB97X-D3(BJ) structures, with a shared spin–orbit shift and, unless the value is vertical, zero-point energy. A member may never have been made. Each ion has the lowest form that any start reached. Other isomers weren't searched for, and may lie lower. The check that follows covers only the members that are marked as within it. On 16 measured thresholds of dissociative ionisation (of halomethanes, three hydrides and three carbonyls), ωB97M-V is off by a mean of 0.25 eV (2.1%), which passes the limit of 3% that was set beforehand, as do its trends."], "members": [{"member": "e⁻ + SiH3(OH) → SiH3⁺ + OH + 2 e⁻", "ωB97M-V": 13.23, "PBE0-D3(BJ)": 13.23, "r²SCAN-D4": 13.32, "B2GP-PLYP-D3(BJ)": 13.22, "CCSD(T)": 13.34}, {"member": "e⁻ + SiH2(OH)2 → SiH2(OH)⁺ + OH + 2 e⁻", "ωB97M-V": 12.79, "PBE0-D3(BJ)": 12.77, "r²SCAN-D4": 12.82, "B2GP-PLYP-D3(BJ)": 12.79, "CCSD(T)": 12.91}, {"member": "e⁻ + SiH(OH)3 → SiH(OH)2⁺ + OH + 2 e⁻", "ωB97M-V": 12.53, "PBE0-D3(BJ)": 12.49, "r²SCAN-D4": 12.52, "B2GP-PLYP-D3(BJ)": 12.53, "CCSD(T)": 12.66}, {"member": "e⁻ + Si(OH)4 → Si(OH)3⁺ + OH + 2 e⁻", "ωB97M-V": 12.5, "PBE0-D3(BJ)": 12.43, "r²SCAN-D4": 12.46, "B2GP-PLYP-D3(BJ)": 12.5, "CCSD(T)": 12.63}], "agreement": {"margin": 0.05, "all methods": {"on_each_member's_sign": {"agree": 4, "disagree": 0}, "on_each_pair's_order": {"agree": 5, "disagree": 0, "too_close_to_tell": 1}}, "PBE0-D3(BJ) against ωB97M-V": {"on_each_member's_sign": {"agree": 4, "disagree": 0}, "on_each_pair's_order": {"agree": 5, "disagree": 0, "too_close_to_tell": 1}, "mean_difference": -0.0325, "mean_absolute_difference_as_percent_of_the_mean_size": 0.3, "mean_absolute_difference_in_changes_between_members_as_percent_of_their_mean_size": 9.4}, "r²SCAN-D4 against ωB97M-V": {"on_each_member's_sign": {"agree": 4, "disagree": 0}, "on_each_pair's_order": {"agree": 5, "disagree": 0, "too_close_to_tell": 1}, "mean_difference": 0.0175, "mean_absolute_difference_as_percent_of_the_mean_size": 0.3, "mean_absolute_difference_in_changes_between_members_as_percent_of_their_mean_size": 17.6}, "B2GP-PLYP-D3(BJ) against ωB97M-V": {"on_each_member's_sign": {"agree": 4, "disagree": 0}, "on_each_pair's_order": {"agree": 5, "disagree": 0, "too_close_to_tell": 1}, "mean_difference": -0.0025, "mean_absolute_difference_as_percent_of_the_mean_size": 0.0, "mean_absolute_difference_in_changes_between_members_as_percent_of_their_mean_size": 1.2}, "CCSD(T) against ωB97M-V": {"on_each_member's_sign": {"agree": 4, "disagree": 0}, "on_each_pair's_order": {"agree": 5, "disagree": 0, "too_close_to_tell": 1}, "mean_difference": 0.123, "mean_absolute_difference_as_percent_of_the_mean_size": 1.0, "mean_absolute_difference_in_changes_between_members_as_percent_of_their_mean_size": 2.9}}}, {"quantity": "the threshold at 0 K of dissociative attachment, with the electron on what remains, in eV", "methods_and_checks": ["A threshold is the least energy that an electron has to bring for the parts at rest, with no barrier or resonance calculated, and a negative one means that the step gives out energy. Single points in PySCF, in a triple-zeta basis with diffuse functions (quadruple zeta for CCSD(T)), on ωB97X-D3(BJ) structures, with a shared spin–orbit shift and, unless the value is vertical, zero-point energy. A member may never have been made. Each ion has the lowest form that any start reached. Other isomers weren't searched for, and may lie lower. Thresholds of attachment aren't checked against measurements."], "members": [{"member": "e⁻ + SiH3(OH) → SiH3⁻ + OH", "ωB97M-V": 3.81, "PBE0-D3(BJ)": 3.69, "r²SCAN-D4": 3.71, "B2GP-PLYP-D3(BJ)": 3.96, "CCSD(T)": 3.87}, {"member": "e⁻ + SiH2(OH)2 → SiH2(OH)⁻ + OH", "ωB97M-V": 4.38, "PBE0-D3(BJ)": 4.29, "r²SCAN-D4": 4.35, "B2GP-PLYP-D3(BJ)": 4.52, "CCSD(T)": 4.46}, {"member": "e⁻ + SiH(OH)3 → SiH(OH)2⁻ + OH", "ωB97M-V": 4.61, "PBE0-D3(BJ)": 4.54, "r²SCAN-D4": 4.62, "B2GP-PLYP-D3(BJ)": 4.73, "CCSD(T)": 4.7}, {"member": "e⁻ + Si(OH)4 → Si(OH)3⁻ + OH", "ωB97M-V": 4.46, "PBE0-D3(BJ)": 4.42, "r²SCAN-D4": 4.51, "B2GP-PLYP-D3(BJ)": 4.57, "CCSD(T)": 4.57}], "agreement": {"margin": 0.05, "all methods": {"on_each_member's_sign": {"agree": 4, "disagree": 0}, "on_each_pair's_order": {"agree": 5, "disagree": 0, "too_close_to_tell": 1}}, "PBE0-D3(BJ) against ωB97M-V": {"on_each_member's_sign": {"agree": 4, "disagree": 0}, "on_each_pair's_order": {"agree": 6, "disagree": 0}, "mean_difference": -0.08, "mean_absolute_difference_as_percent_of_the_mean_size": 1.9, "mean_absolute_difference_in_changes_between_members_as_percent_of_their_mean_size": 10.5}, "r²SCAN-D4 against ωB97M-V": {"on_each_member's_sign": {"agree": 4, "disagree": 0}, "on_each_pair's_order": {"agree": 6, "disagree": 0}, "mean_difference": -0.0175, "mean_absolute_difference_as_percent_of_the_mean_size": 1.1, "mean_absolute_difference_in_changes_between_members_as_percent_of_their_mean_size": 19.8}, "B2GP-PLYP-D3(BJ) against ωB97M-V": {"on_each_member's_sign": {"agree": 4, "disagree": 0}, "on_each_pair's_order": {"agree": 5, "disagree": 0, "too_close_to_tell": 1}, "mean_difference": 0.13, "mean_absolute_difference_as_percent_of_the_mean_size": 3.0, "mean_absolute_difference_in_changes_between_members_as_percent_of_their_mean_size": 5.6}, "CCSD(T) against ωB97M-V": {"on_each_member's_sign": {"agree": 4, "disagree": 0}, "on_each_pair's_order": {"agree": 6, "disagree": 0}, "mean_difference": 0.085, "mean_absolute_difference_as_percent_of_the_mean_size": 2.0, "mean_absolute_difference_in_changes_between_members_as_percent_of_their_mean_size": 6.5}}}]}